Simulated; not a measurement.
{"formula": "LaB2O4F", "space_group": "Pbca", "property": "lattice thermal conductivity", "of": {"temperature_K": 600}, "method": {"name": "the phonons' Boltzmann equation with three-phonon, four-phonon and isotope scattering, and wave-like tunnelling between branches, on forces from r²SCAN", "program": "The DFT code, phono3py 4.13 and FourPhonon 1.3, with our own scripts for the force constants", "known_error": "In our tests near 300 K, some in PBEsol, crystals that were too anharmonic for this method or had imaginary modes came out at 0.3 to 4 times the measured value."}, "notes": ["The crystal is taken as perfectly ordered, and any mixing of its elements on one kind of site, as in a solid solution, would usually lower the conductivity, and greatly if their masses differ widely.", "Wavevectors q are in the reciprocal axes of the conventional cell.", "The remaining notes are on the crystal's structure and ground state.", "The gap in r²SCAN is typically 20 to 30% too narrow, by our tests."], "caution": "Some of these results are doubtful; see the notes after them.", "structure": {"cell": {"a": 7.324, "b": 8.245, "c": 12.676}, "sites": [["La", "8c", 0.2479, 0.1134, 0.0234], ["B", "8c", 0.1543, 0.66, 0.3274], ["B", "8c", 0.2392, 0.5899, 0.7286], ["O", "8c", 0.0732, 0.6032, 0.4139], ["O", "8c", 0.1907, 0.6729, 0.8202], ["O", "8c", 0.2063, 0.5702, 0.2407], ["O", "8c", 0.2281, 0.6435, 0.6305], ["F", "8c", 0.0689, 0.1342, 0.4505]], "relaxed_in": "r²SCAN", "starting_structure": "a calculated one from the Materials Project"}, "values": {"conductivity_W_per_m_K": null}, "ground_state": {"method": "r²SCAN", "program": "dft", "energy_above_hull_meV_per_atom": 17, "magnetic_order": "none"}, "notes_on_the_results": {"notes": ["The conductivity isn't settled, since the calculation gives its phonons a mean width of 12.2% of their frequencies, which is too wide for the method, whose limit is 8%. That width may be the method's error, since the crystal has stiff bonds, with phonons up to 1580 cm⁻¹, and where such bonds swing, as in a molecular ion, this method can overstate four-phonon scattering. Without four-phonon scattering, whose calculated rates are unsure once they are so high, the mean width would be 5.5%. The fitted force constants give no imaginary phonon.", "The solution itself came to 1.75 W/(m K), as a mean over directions. That and the figures below may be far off, and count as no values. In our tests, crystals that were too anharmonic mostly came out at 0.4 to 0.9 times their measured conductivities, but CuI at 4 times. The force constants were fitted to the forces in 36 randomly displaced supercells, with Born charges found by perturbation theory with r²SCAN.", "By direction, the solution came to 0.89 W/(m K) along a, 3.40 along b and 0.97 along c.", "The heat capacity is 2.89 MJ/(m³ K). In displacements as large as classical thermal motion's, the cubic forces are 19% of the harmonic ones. The strongest bonds set that figure, which says little of a loosely held atom. Over all the modes, most of which carry little heat, the phonons' widths are on average 12.2% of their frequencies, and would be 5.5% without four-phonon scattering. Four-phonon collisions make 32% of the scattering of those that carry the heat.", "Half of the heat is carried by phonons below 568 cm⁻¹, and nine tenths below 959, in a spectrum that reaches 1580 and whose widest gap runs from 1084 to 1192. Half is carried by free paths of over 1.4 nm, in modes that hold 5.2% of the heat capacity. Half is carried by phonons that are faster than 3.7 km/s, and half by those that live longer than 0.34 ps. These medians follow whichever modes still carry the heat, so more scattering can raise them. Those figures are of the mean over directions. In the worst one, half of the heat is carried by modes that hold 0.30% of the heat capacity, and the carriers' velocities have a median component that way of 2.3 km/s, and their lifetimes a median of 1.6 ps. In the best, those are 5.0%, 4.1 km/s and 0.32 ps.", "By frequency, in steps of 200 cm⁻¹ from zero, the shares of the heat are 28, 8, 26, 15, 17 and 3%, with 3% above 1200. By branch, counted from the lowest at each wavevector, the first 6 carry 8, 7, 5, 2, 0 and 0%, and the other 186 together 77%.", "These are the 8 modes with the largest shares of the heat on this mesh of 75 wavevectors, each with its number of equivalent wavevectors, its frequency, speed and lifetime, and their joint share: branch 2 at q = (1/5, 1/5, 1/3), ×8, 50 cm⁻¹, 3.3 km/s, 1.6 ps, 1.4%; branch 2 at q = (0, 1/5, 0), ×2, 31 cm⁻¹, 3.6 km/s, 3.9 ps, 1.2%; branch 1 at q = (0, 1/5, 0), ×2, 19 cm⁻¹, 2.4 km/s, 9.0 ps, 1.2%; branch 3 at q = (0, 0, 1/3), ×2, 34 cm⁻¹, 3.7 km/s, 3.1 ps, 1.2%; branch 2 at q = (1/5, 1/5, 0), ×4, 40 cm⁻¹, 3.1 km/s, 2.5 ps, 1.1%; branch 3 at q = (1/5, 0, 0), ×2, 45 cm⁻¹, 3.5 km/s, 3.1 ps, 1.1%; branch 2 at q = (1/5, 0, 0), ×2, 21 cm⁻¹, 2.3 km/s, 7.2 ps, 1.1%; branch 1 at q = (1/5, 0, 1/3), ×4, 39 cm⁻¹, 3.0 km/s, 2.5 ps, 1.1%. The modes nearest Γ also stand for the longer waves that the mesh misses, so their shares, and those of the lowest frequencies, depend on the mesh. The four-phonon rates are sampled at random, so the lifetime and share of a mode that is scattered mostly that way can be far off.", "It would be 39% higher without four-phonon scattering, 5% higher with one isotope of each element, and 1% lower by relaxation times, which treat every collision as resisting the flow. Tunnelling between modes gives 42% of it, or 0.74 W/(m K), which is left out of the shares of the heat above. Our own correction for the longest sound waves, which phono3py's mesh samples poorly, gives 3% of the conductivity. In grains of 100 nm, whose walls scatter every phonon, it is 1.72 W/(m K), or 98% as much. That includes 0.74 W/(m K) of tunnelling, which was calculated again with the walls' scattering added to the modes' widths. Of the heat in those grains, tunnelling aside, half is carried below 582 cm⁻¹ and nine tenths below 959, and the lowest three branches carry 19%. With tunnelling, the conductivity within such a grain is 0.86 W/(m K) along a, 3.35 along b and 0.95 along c. Tunnelling isn't calculated again for the mean values without four-phonon scattering and with one isotope of each element, but is held at 0.74 W/(m K).", "By the fitted force constants, the lowest optical mode at Γ is 36 cm⁻¹, moving the atoms mostly along a, with 70% of its kinetic energy on La and 19% on O; and the lowest mode of the waves that double the cell, at q = (0, 0, 1/2), is 23 cm⁻¹, moving the atoms mostly along a, with 62% of its kinetic energy on La and 23% on O. Under 40 cm⁻¹ the fit can be off by tens of cm⁻¹, and can hide a weak instability. A mode can be low because its atoms are heavy, so these shares needn't show which atom is held most loosely.", "At 600 K its phonons are strongly damped. Heat then also shifts their frequencies, which is left out, and can change the value by a third or more. The widths and the four-phonon share may be too high, and the conductivity too low, since the crystal has stiff bonds, with phonons up to 1580 cm⁻¹, and where such bonds swing, as in a molecular ion, this method can overstate four-phonon scattering.", "A separate calculation of its harmonic spectrum, by frozen waves, found no imaginary mode at its own wavevectors."]}, "run_times": {"this_property": ["Drawing of randomly displaced supercells: 6 s on 4 vCPUs (AMD EPYC).", "r²SCAN single point, 40 runs: from 18 s (192 atoms, 2 k-points) to 61 s (320 atoms, 2 k-points) on 16 vCPUs (AMD EPYC), summing to 24 min.", "r²SCAN DFPT permittivity and Born charges with their ground state (64 atoms, 18 k-points, further k-points of its own for the field's response): 36 s on 16 vCPUs (AMD EPYC).", "phono3py and FourPhonon, phonon Boltzmann transport with three-phonon scattering and randomly sampled four-phonon processes, after a fit of force constants to given forces (64 atoms, 75 three-phonon q-points): 18 min on 16 vCPUs (AMD EPYC).", "Together these used 11 vCPU-hours."]}}